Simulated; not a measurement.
{"formula": "RbZn2F6", "space_group": "P-31m", "property": "Bader charges", "method": {"name": "r²SCAN, with Bader's analysis of the density", "program": "our DFT code", "known_error": "In our tests on over 100 crystals, our DFT code's and VASP's mean charges of an element differed by 0.01 e in the median, and by about 0.3 e at most, in perchlorates, where our DFT code's match a calculation with all the electrons."}, "notes": ["A Bader charge is not an oxidation state: in a salt it's usually smaller, and in an alloy it also counts how the atoms share the space.", "Our own script averages the atoms' charges, and gives any maximum of the density on a bond between two like atoms of a non-metal or metalloid to those atoms.", "Electrons between the atoms, as in an electride, count as an atom's unless the density has a maximum there.", "The remaining notes are on the crystal's structure and ground state.", "Without a U, r²SCAN can turn an insulating oxide or halide with moments into a metal.", "r²SCAN can give a metal moments that are too large, or that the real one lacks, and can choose the wrong order."], "caution": "The crystal's structure or ground state is in some doubt; see the notes after the results.", "structure": {"cell": {"a": 5.289, "c": 6.062}, "sites": [["Rb", "1a", 0, 0, 0], ["Zn", "2d", "1/3", "2/3", 0.5], ["F", "6k", 0.3888, 0, 0.3174]], "relaxed_in": "r²SCAN", "starting_structure": "a calculated one from the Alexandria database"}, "values": {"mean_charges_e": {"Rb": 0.94, "Zn": 1.63, "F": -0.7}, "mean_basin_volumes_Å3": {"Rb": 27.1, "Zn": 8.0, "F": 15.6}}, "ground_state": {"method": "r²SCAN", "program": "our DFT code", "energy_above_hull_meV_per_atom": 42, "magnetic_order": "ferromagnetic", "kind_of_order_is_decided_in_this_method": false}, "notes_on_the_results": {"notes": ["The basins leave out 7% of the cell, where the density is under 0.001 electrons per bohr³.", "The remaining notes are on the crystal's structure and ground state.", "The crystal lies 42 meV per atom above another structure of this formula, one built by analogy with a form of RbFe₂F₆, in space group Pnma.", "The magnetic order is undecided, since the lowest states are too close to rank with confidence.", "The Zn ions lie on a symmetry axis and, by a rough count from the net moment, may have their d level partly filled. Uniform strains that split it led to no clearly lower state, but no run started from a Jahn–Teller distortion that alternates from ion to ion. So r²SCAN could have missed a gap that needs such a distortion, or an order of the orbitals or charges."]}, "run_times": {"this_property": ["Our DFT code, r²SCAN single point with Bader charges (9 atoms, 648 k-points, spin-polarised): 24 s on 16 vCPUs (Intel Xeon)."]}}